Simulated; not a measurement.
{"material": "amorphous SiO₂/largely crystalline HfO₂ with an oxide layer of 50% Ba and 50% Li", "family": "dipole layers between amorphous silica and largely crystalline hafnia", "design": {"dopant": "Li", "codopant": "Ba", "share": 50}, "added_cations_1e14_per_cm2": {"Ba": 3.63, "Li": 3.63}, "method": "Learned potentials made this structure. NEP89 quenched the two films, and PET-MAD relaxed them, and then, with every mass set to 25 u, melted the middle of the stack at 5000 K, held it at 3200 K for 4.5 ps, cooled it to 1400 K in 9 ps and then to 100 K, and relaxed it. r²SCAN at 500 eV (PAW, Γ point, dipole correction) then relaxed it for up to 12 steps, towards 0.12 eV/Å. Atoms tagged 0 stayed where the potentials put them, and those tagged 2 moved as one body. The undoped stacks' and crystalline oxides' values were calculated beforehand in the DFT code, with the same PAW files. A threshold shift is the vacuum step of a blank, which is the same stack with a layer of HfO₂, less this stack's.", "check_against_measurements": "This method missed its check: for six elements, differences between mean shifts were 0.32 V off, where 0.25 was allowed and predicting no change gives 0.44. That supports a large change's direction, and not its size. The other quantities are unchecked. No measured shift was compared for Ba. No measured shift was compared for Li.", "limits": "There is no silicon channel, gate metal or fixed charge, and the layer was put at the interface by hand. The potentials have no explicit long-range electrostatics. PET-MAD's energies favour large dipoles more than r²SCAN's do, so it probably exaggerates differences between layers. The slab's free faces can set its gap. The melt's height is fixed by an assumed volume for each oxide, which the added thickness mostly repeats.", "note": "This is one small glass. Its step scatters from glass to glass by 0.6 to 1.2 V, depending on the layer, so only the mean of many is a prediction. A state's shares are as the DFT code divides it among the atoms, and another division would give other shares.", "zero_of_the_shifts": "The blank only adds HfO₂ to HfO₂, which should shift nothing, yet its vacuum step lies 0.26 ± 0.05 V from that of the stack with no layer, for an unknown cause. So the zero of these shifts is unsure by about that much, and those from the blank were mostly more negative than the measured ones.", "threshold_shift_of_all_cells_V": {"mean": -1.158, "standard_error": 0.077, "cells": 126, "mean_from_the_stack_with_no_layer": -0.893}, "r2SCAN": {"vacuum_step_hafnia_less_silica_eV": -1.031, "slab_gap_eV": 4.013, "highest_filled_state_shares": {"O": 0.92, "Si": 0.01, "Hf": 0.04, "Ba": 0.03, "Li": 0.0}, "lowest_empty_state_shares": {"O": 0.4, "Si": 0.0, "Hf": 0.59, "Ba": 0.0, "Li": 0.0}, "threshold_shift_V": -0.664, "largest_force_left_eV_per_angstrom": 0.071, "dopants": {"Ba": {"effective_coordination_number": 5.33, "oxygen_bond_angstrom": 2.728, "share_of_its_oxygens_on_Si": 0.5, "share_of_its_oxygens_on_Hf": 0.61}, "Li": {"effective_coordination_number": 3.41, "oxygen_bond_angstrom": 2.035, "share_of_its_oxygens_on_Si": 0.5, "share_of_its_oxygens_on_Hf": 0.71}}, "Si_O_Si_bridges": 43, "oxygens_on_one_Si": 10, "O_O_bonds": 0}, "structure_from_the_learned_potentials": {"cell_angstrom": [10.5, 10.5, 29.0], "elements": "O O O O O Si Si O O O O O O O Si O O Si O O O Si Si Si Si O O Si O O O Si O Si O O O O O O O Si O O O Si O Si O O Si Si O O Si O Si O O Si Si O O O Si O Si O O Si O Si O O O O Hf Hf O Hf Hf O O O O O O O O Hf O O Hf Hf O Hf O Hf Hf O O O Hf O Hf Hf O Hf O Hf O O O O Hf O Hf Hf O Hf O Hf O Hf O O O O O O O O O O O O O O O Hf Hf Hf O O Ba Li Ba O Ba Ba O O Li O O Li O Li", "tags": "00010000110000011110000101110100111110010010011010111110110100111001111021121221221111122221212221111121122211212212122211121112221211222121211211111111111111", "positions_angstrom": [[8.595, 2.858, 5.406], [7.49, 2.323, 7.716], [4.572, 2.184, 8.001], [2.023, 7.277, 14.754], [8.938, 7.068, 8.658], [7.246, 3.088, 6.307], [4.482, 1.883, 6.411], [7.182, 4.684, 6.59], [7.481, 3.436, 11.878], [3.204, 1.352, 9.834], [0.291, 10.341, 8.071], [3.583, 8.041, 5.954], [9.866, 8.601, 6.364], [5.073, 6.066, 6.518], [10.054, 2.414, 6.008], [9.849, 4.375, 11.529], [1.784, 3.659, 11.862], [4.068, 2.748, 9.458], [3.499, 4.296, 9.684], [5.875, 2.416, 5.727], [7.478, 7.368, 6.556], [3.532, 6.531, 6.558], [8.811, 2.454, 8.638], [5.932, 10.102, 11.373], [6.568, 6.095, 7.093], [8.544, 4.166, 9.097], [2.338, 9.639, 10.742], [4.512, 1.055, 13.627], [2.935, 6.519, 8.079], [0.943, 6.145, 12.62], [10.207, 0.818, 5.67], [3.209, 9.513, 6.542], [1.354, 4.631, 14.721], [8.588, 6.91, 13.956], [9.764, 9.789, 15.41], [9.279, 10.362, 12.755], [9.091, 1.214, 9.6], [2.65, 5.409, 5.744], [6.499, 6.269, 8.714], [5.302, 2.917, 10.488], [4.184, 0.282, 6.166], [2.167, 3.931, 6.285], [1.272, 5.694, 10.122], [8.343, 9.506, 8.183], [10.048, 2.59, 7.618], [8.028, 5.773, 9.284], [3.074, 1.616, 13.171], [9.527, 10.202, 9.08], [7.863, 5.924, 10.88], [0.786, 3.398, 5.582], [0.986, 6.154, 14.299], [9.405, 0.451, 14.271], [9.613, 9.323, 10.443], [4.917, 9.761, 10.141], [0.861, 4.909, 11.54], [2.064, 4.099, 7.92], [3.354, 10.132, 9.637], [8.03, 1.151, 14.673], [1.741, 9.798, 5.946], [8.344, 4.78, 11.92], [8.673, 8.107, 7.388], [3.147, 9.31, 8.144], [9.98, 6.616, 14.825], [4.991, 10.184, 12.75], [8.767, 9.135, 11.836], [3.262, 2.797, 5.881], [2.335, 5.307, 8.99], [7.14, 9.039, 11.545], [6.743, 0.979, 11.184], [6.255, 2.436, 11.681], [9.085, 7.775, 12.649], [0.245, 10.005, 6.48], [3.966, 2.758, 23.527], [5.411, 2.712, 19.953], [7.732, 4.262, 18.158], [1.524, 2.758, 23.588], [9.449, 0.917, 19.341], [2.673, 4.507, 23.162], [9.173, 8.007, 21.573], [0.741, 0.538, 16.369], [0.085, 6.256, 22.063], [9.214, 9.762, 23.524], [4.11, 0.838, 18.187], [5.108, 6.2, 19.885], [4.597, 0.712, 15.21], [5.324, 9.772, 19.982], [2.161, 2.052, 16.629], [9.213, 2.761, 23.526], [6.772, 2.759, 23.581], [2.672, 1.007, 23.161], [6.453, 1.01, 21.763], [7.769, 6.302, 19.56], [7.919, 4.509, 23.155], [1.09, 2.945, 18.173], [1.524, 9.755, 23.586], [0.087, 2.759, 22.057], [9.176, 1.015, 21.57], [2.858, 3.759, 13.644], [2.91, 0.946, 19.704], [7.855, 2.004, 19.517], [2.595, 3.008, 19.414], [1.103, 0.915, 18.811], [2.672, 8.006, 23.163], [4.149, 3.508, 15.172], [1.154, 8.258, 18.757], [5.335, 6.259, 22.053], [6.449, 4.51, 21.764], [7.92, 8.008, 23.155], [4.786, 8.326, 17.457], [6.261, 0.959, 19.099], [3.925, 1.01, 21.576], [9.848, 1.617, 17.358], [6.773, 6.26, 23.579], [3.966, 9.762, 23.533], [8.696, 8.05, 19.498], [3.924, 8.013, 21.576], [4.252, 8.018, 19.309], [7.922, 1.01, 23.153], [1.201, 1.008, 21.772], [0.088, 9.757, 22.057], [10.398, 6.5, 19.935], [9.288, 4.818, 19.349], [3.75, 5.402, 13.242], [5.335, 2.759, 22.054], [7.886, 9.953, 18.912], [0.013, 4.558, 17.803], [2.591, 6.9, 18.804], [1.199, 4.51, 21.776], [1.526, 6.256, 23.594], [3.968, 6.259, 23.53], [10.309, 9.524, 19.966], [6.774, 9.76, 23.581], [4.838, 4.174, 17.661], [2.647, 9.411, 19.596], [9.17, 4.515, 21.571], [3.922, 4.513, 21.573], [9.214, 6.258, 23.535], [10.294, 2.906, 19.887], [1.201, 8.003, 21.774], [4.415, 2.314, 16.693], [5.334, 9.76, 22.058], [6.048, 4.503, 19.156], [1.559, 9.29, 17.012], [6.451, 8.01, 21.764], [6.956, 9.677, 16.039], [3.574, 9.714, 16.991], [3.103, 7.779, 12.339], [0.222, 1.386, 14.557], [4.248, 6.114, 15.832], [8.445, 3.37, 15.82], [8.232, 5.37, 13.424], [7.404, 7.494, 14.809], [2.126, 1.171, 11.573], [6.288, 1.661, 17.216], [9.789, 7.966, 17.87], [10.498, 8.156, 16.015], [5.541, 2.244, 13.115], [2.981, 4.889, 19.917]]}, "structure_after_r2SCAN": {"cell_angstrom": [10.5, 10.5, 29.0], "elements": "O O O O O Si Si O O O O O O O Si O O Si O O O Si Si Si Si O O Si O O O Si O Si O O O O O O O Si O O O Si O Si O O Si Si O O Si O Si O O Si Si O O O Si O Si O O Si O Si O O O O Hf Hf O Hf Hf O O O O O O O O Hf O O Hf Hf O Hf O Hf Hf O O O Hf O Hf Hf O Hf O Hf O O O O Hf O Hf Hf O Hf O Hf O Hf O O O O O O O O O O O O O O O Hf Hf Hf O O Ba Li Ba O Ba Ba O O Li O O Li O Li", "tags": "00010000110000011110000101110100111110010010011010111110110100111001111021121221221111122221212221111121122211212212122211121112221211222121211211111111111111", "positions_angstrom": [[8.595, 2.858, 5.406], [7.49, 2.323, 7.716], [4.572, 2.184, 8.001], [2.024, 7.326, 14.743], [8.938, 7.068, 8.658], [7.246, 3.088, 6.307], [4.482, 1.883, 6.411], [7.182, 4.684, 6.59], [7.585, 3.389, 11.725], [3.22, 1.349, 9.828], [0.291, 10.341, 8.071], [3.583, 8.041, 5.954], [9.866, 8.601, 6.364], [5.073, 6.066, 6.518], [10.054, 2.414, 6.008], [9.926, 4.347, 11.506], [1.882, 3.662, 11.871], [4.079, 2.747, 9.464], [3.522, 4.302, 9.658], [5.875, 2.416, 5.727], [7.478, 7.368, 6.556], [3.532, 6.531, 6.558], [8.811, 2.454, 8.638], [5.99, 10.071, 11.316], [6.568, 6.095, 7.093], [8.555, 4.166, 9.08], [2.348, 9.672, 10.75], [4.694, 1.066, 13.61], [2.935, 6.519, 8.079], [0.994, 6.123, 12.626], [10.207, 0.818, 5.67], [3.209, 9.513, 6.542], [1.502, 4.64, 14.72], [8.647, 6.853, 13.924], [10.052, 9.887, 15.249], [9.372, 10.323, 12.644], [9.099, 1.21, 9.595], [2.65, 5.409, 5.744], [6.499, 6.269, 8.714], [5.293, 2.908, 10.516], [4.184, 0.282, 6.166], [2.167, 3.931, 6.285], [1.299, 5.697, 10.133], [8.343, 9.506, 8.183], [10.048, 2.59, 7.618], [8.036, 5.77, 9.269], [3.271, 1.652, 13.152], [9.527, 10.202, 9.08], [7.911, 5.917, 10.865], [0.786, 3.398, 5.582], [1.055, 6.138, 14.297], [9.634, 0.505, 14.097], [9.662, 9.262, 10.388], [4.927, 9.731, 10.122], [0.932, 4.889, 11.552], [2.064, 4.099, 7.92], [3.365, 10.139, 9.635], [8.291, 1.23, 14.542], [1.741, 9.798, 5.946], [8.414, 4.746, 11.861], [8.673, 8.107, 7.388], [3.147, 9.31, 8.144], [10.028, 6.547, 14.797], [5.108, 10.176, 12.726], [8.826, 9.079, 11.784], [3.262, 2.797, 5.881], [2.335, 5.307, 8.99], [7.201, 9.008, 11.487], [6.783, 0.945, 11.051], [6.347, 2.396, 11.609], [9.136, 7.735, 12.626], [0.245, 10.005, 6.48], [4.367, 2.994, 23.296], [5.83, 2.966, 19.725], [8.153, 4.485, 17.974], [1.926, 2.993, 23.357], [9.842, 1.118, 19.11], [3.075, 4.743, 22.931], [9.575, 8.242, 21.343], [1.084, 0.706, 16.067], [0.486, 6.492, 21.833], [9.616, 9.998, 23.293], [4.482, 1.022, 18.01], [5.501, 6.459, 19.655], [4.805, 0.763, 15.193], [5.726, 9.994, 19.758], [2.473, 2.213, 16.349], [9.615, 2.997, 23.295], [7.174, 2.995, 23.35], [3.074, 1.242, 22.93], [6.855, 1.245, 21.532], [8.17, 6.529, 19.358], [8.321, 4.744, 22.924], [1.435, 3.139, 17.897], [1.925, 9.991, 23.356], [0.488, 2.994, 21.827], [9.578, 1.251, 21.339], [3.012, 3.806, 13.626], [3.256, 1.147, 19.499], [8.261, 2.212, 19.276], [3.043, 3.221, 19.018], [1.47, 1.143, 18.634], [3.074, 8.241, 22.933], [4.453, 3.647, 15.028], [1.545, 8.464, 18.5], [5.736, 6.495, 21.823], [6.85, 4.745, 21.533], [8.322, 8.244, 22.925], [5.175, 8.57, 17.232], [6.654, 1.19, 18.889], [4.327, 1.245, 21.345], [10.238, 1.802, 17.11], [7.174, 6.495, 23.348], [4.368, 9.997, 23.302], [9.097, 8.276, 19.272], [4.326, 8.249, 21.346], [4.632, 8.267, 19.079], [8.324, 1.245, 22.922], [1.603, 1.244, 21.541], [0.49, 9.992, 21.826], [10.814, 6.745, 19.706], [9.719, 5.054, 19.12], [3.797, 5.474, 13.146], [5.737, 2.994, 21.824], [8.274, 10.17, 18.667], [0.447, 4.814, 17.592], [3.01, 7.128, 18.486], [1.601, 4.745, 21.545], [1.927, 6.492, 23.363], [4.37, 6.495, 23.299], [10.703, 9.732, 19.728], [7.175, 9.995, 23.351], [5.26, 4.448, 17.471], [3.015, 9.614, 19.403], [9.572, 4.751, 21.34], [4.323, 4.749, 21.343], [9.616, 6.494, 23.304], [10.697, 3.142, 19.646], [1.603, 8.239, 21.544], [4.733, 2.563, 16.612], [5.736, 9.996, 21.827], [6.484, 4.774, 18.965], [1.947, 9.528, 16.781], [6.852, 8.246, 21.534], [7.274, 9.738, 15.928], [4.02, 10.044, 16.66], [3.124, 7.784, 12.291], [0.489, 1.419, 14.226], [4.463, 6.352, 15.753], [8.611, 3.455, 15.658], [8.285, 5.318, 13.371], [7.454, 7.436, 14.769], [2.195, 1.141, 11.637], [6.629, 1.906, 17.008], [10.177, 8.164, 17.64], [10.857, 8.258, 15.782], [5.77, 2.194, 13.096], [3.453, 5.071, 19.611]]}, "run_times": ["melt and quench of 2 cells with the learned potential PET-MAD, 64 runs (158 atoms): 1,966 to 4,964 s each on 4 vCPUs (AMD EPYC, Intel Xeon).", "r²SCAN relaxation, 126 runs (158 atoms): 101 to 1,729 s each on 16 vCPUs (AMD EPYC, Intel Xeon).", "HSE06 single point, 4 runs (158 atoms): 410 to 620 s each on 16 vCPUs (AMD EPYC)."]}